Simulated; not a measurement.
{"material": "Ni₃Al₄", "family": "compounds of solder joints and wire bonds", "design": {"compound": "Ni3Al4", "pad": "Ni", "solder": "Al"}, "formula": "Ni3Al4", "started_from": "a structure of the plain compound from a list of calculated crystals, which a learned potential may have relaxed", "space_group_of_that_start": "Ia-3d", "method": "r²SCAN, at 0 K, with the cell and atoms relaxed and without spin–orbit coupling", "check_against_measurements": {"summary": "For plain compounds the change of volume passed its check against diffraction, where differences between two missed by 1.6 percentage points (root mean square, 106 crystals), or 2.1 for those of Fe and Co (19). Differences in the heat missed calorimetry's by 11 kJ for each mole of atoms on 44 crystals, and by 9 on 8 of Fe and Co. Young's modulus was compared with measurements on 15, one of them calculated in another structure, while Fe₃Al, tried later, gave no value. The energy above rivals is unchecked.", "properties": {"change of volume": {"bar": "met", "least_change_taken_as_resolved": "2.2 percentage points"}, "heat of reaction": {"bar": "missed, with an error in a change of 11 kJ for each mole of atoms, against a bar of 8 and 27 for predicting no change", "least_change_taken_as_resolved": "11.1 kJ/mol of atoms"}, "Young's modulus": {"bar": "missed, with an error in a ratio of a factor of 1.33, against a bar of 1.22 and 1.58 for predicting no change", "least_change_taken_as_resolved": "34%"}}}, "warnings": "The compound is in the lowest of the ordered structures that were tried, which isn't always the one that is known, and it may form only when hot or under pressure. Most measured compounds of Cu, Ni, Fe and Co give out more heat than is calculated, so a positive heat needn't mean that one doesn't form. The rivals are the elements and a list of binary compounds, calculated in the same way, with no solid solutions or ternary compounds. Phonons aren't tested.", "volume_change_on_forming_from_the_solid_elements_percent": -4.88, "heat_of_formation_kJ_per_mole_of_atoms": -63.08, "energy_above_its_rivals_kJ_per_mole_of_atoms": -0.25, "rivals_lowest_mixture_by_shares_of_the_atoms": {"Ni2Al3": 0.714, "NiAl": 0.286}, "largest_move_of_an_atom_on_relaxing_angstrom": 0.0, "largest_strain_of_the_cells_shape_percent": 0.0, "passes_the_test_of_stability": true, "test_of_stability": "On relaxing, no atom moves by over 0.6 Å and the cell's shape strains by at most 12%. The crystal also lies at most 5 kJ for each mole of atoms above its rivals, or, if the compound without additives already lies above its own rivals, at most 5 kJ more than that.", "volume_cubic_angstrom_per_atom": 12.936, "density_g_per_cm3": 5.208, "structure_before_relaxing": {"cell_angstrom": [[-5.6981, 5.6981, 5.6981], [5.6981, -5.6981, 5.6981], [5.6981, 5.6981, -5.6981]], "symbols": ["Al", "Al", "Al", "Al", "Al", "Al", "Al", "Al", "Al", "Al", "Al", "Al", "Al", "Al", "Al", "Al", "Al", "Al", "Al", "Al", "Al", "Al", "Al", "Al", "Al", "Al", "Al", "Al", "Al", "Al", "Al", "Al", "Ni", "Ni", "Ni", "Ni", "Ni", "Ni", "Ni", "Ni", "Ni", "Ni", "Ni", "Ni", "Ni", "Ni", "Ni", "Ni", "Ni", "Ni", "Ni", "Ni", "Ni", "Ni", "Ni", "Ni"], "fractional_positions": [[-0.0, 0.0, 0.0], [-0.0, 0.0, 0.5], [0.5, 0.0, 0.0], [-0.0, 0.5, 0.0], [0.5, 0.0, 0.5], [0.5, 0.5, 0.0], [-0.0, 0.5, 0.5], [0.5, 0.5, 0.5], [0.00859, 0.25, 0.25859], [0.00859, 0.25859, 0.75], [0.49141, 0.24141, 0.25], [0.25, 0.49141, 0.24141], [0.75, 0.00859, 0.25859], [0.25859, 0.75, 0.00859], [0.75, 0.24141, 0.49141], [0.24141, 0.49141, 0.75], [0.25, 0.25859, 0.00859], [0.25859, 0.00859, 0.25], [0.49141, 0.75, 0.24141], [0.24141, 0.25, 0.49141], [0.99141, 0.75, 0.74141], [0.99141, 0.74141, 0.25], [0.50859, 0.75859, 0.75], [0.75, 0.50859, 0.75859], [0.25, 0.99141, 0.74141], [0.74141, 0.25, 0.99141], [0.25, 0.75859, 0.50859], [0.75859, 0.50859, 0.25], [0.75, 0.74141, 0.99141], [0.74141, 0.99141, 0.75], [0.50859, 0.25, 0.75859], [0.75859, 0.75, 0.50859], [0.75628, 0.25, 0.74372], [0.49372, 0.74372, 0.48743], [0.00628, 0.49372, 0.25], [0.25, 0.00628, 0.49372], [0.01257, 0.75628, 0.00628], [0.00628, 0.01257, 0.75628], [0.74372, 0.48743, 0.49372], [0.48743, 0.49372, 0.74372], [0.75628, 0.00628, 0.01257], [0.74372, 0.75628, 0.25], [0.25, 0.74372, 0.75628], [0.49372, 0.25, 0.00628], [0.24372, 0.75, 0.25628], [0.50628, 0.25628, 0.51257], [0.99372, 0.50628, 0.75], [0.75, 0.99372, 0.50628], [0.98743, 0.24372, 0.99372], [0.99372, 0.98744, 0.24372], [0.25628, 0.51257, 0.50628], [0.51257, 0.50628, 0.25628], [0.24372, 0.99372, 0.98743], [0.25628, 0.24372, 0.75], [0.75, 0.25628, 0.24372], [0.50628, 0.75, 0.99372]]}, "structure_after_relaxing": {"cell_angstrom": [[-5.6578, 5.6578, 5.6578], [5.6578, -5.6578, 5.6578], [5.6578, 5.6578, -5.6578]], "symbols": ["Al", "Al", "Al", "Al", "Al", "Al", "Al", "Al", "Al", "Al", "Al", "Al", "Al", "Al", "Al", "Al", "Al", "Al", "Al", "Al", "Al", "Al", "Al", "Al", "Al", "Al", "Al", "Al", "Al", "Al", "Al", "Al", "Ni", "Ni", "Ni", "Ni", "Ni", "Ni", "Ni", "Ni", "Ni", "Ni", "Ni", "Ni", "Ni", "Ni", "Ni", "Ni", "Ni", "Ni", "Ni", "Ni", "Ni", "Ni", "Ni", "Ni"], "fractional_positions": [[-0.0, 0.0, 0.0], [0.0, 0.0, 0.5], [0.5, 0.0, 0.0], [-0.0, 0.5, 0.0], [0.5, 0.0, 0.5], [0.5, 0.5, 0.0], [-0.0, 0.5, 0.5], [0.5, 0.5, 0.5], [0.0083, 0.25, 0.2583], [0.0083, 0.2583, 0.75], [0.4917, 0.2417, 0.25], [0.25, 0.4917, 0.2417], [0.75, 0.0083, 0.2583], [0.2583, 0.75, 0.0083], [0.75, 0.2417, 0.4917], [0.2417, 0.4917, 0.75], [0.25, 0.2583, 0.0083], [0.2583, 0.0083, 0.25], [0.4917, 0.75, 0.2417], [0.2417, 0.25, 0.4917], [0.9917, 0.75, 0.7417], [0.9917, 0.7417, 0.25], [0.5083, 0.7583, 0.75], [0.75, 0.5083, 0.7583], [0.25, 0.9917, 0.7417], [0.7417, 0.25, 0.9917], [0.25, 0.7583, 0.5083], [0.7583, 0.5083, 0.25], [0.75, 0.7417, 0.9917], [0.7417, 0.9917, 0.75], [0.5083, 0.25, 0.7583], [0.7583, 0.75, 0.5083], [0.75627, 0.25, 0.74373], [0.49373, 0.74373, 0.48747], [0.00627, 0.49373, 0.25], [0.25, 0.00627, 0.49373], [0.01253, 0.75627, 0.00627], [0.00627, 0.01253, 0.75627], [0.74373, 0.48747, 0.49373], [0.48747, 0.49373, 0.74373], [0.75627, 0.00627, 0.01253], [0.74373, 0.75627, 0.25], [0.25, 0.74373, 0.75627], [0.49373, 0.25, 0.00627], [0.24373, 0.75, 0.25627], [0.50627, 0.25627, 0.51253], [0.99373, 0.50627, 0.75], [0.75, 0.99373, 0.50627], [0.98747, 0.24373, 0.99373], [0.99373, 0.98747, 0.24373], [0.25627, 0.51253, 0.50627], [0.51253, 0.50627, 0.25627], [0.24373, 0.99373, 0.98747], [0.25627, 0.24373, 0.75], [0.75, 0.25627, 0.24373], [0.50627, 0.75, 0.99373]]}, "hill_moduli_GPa": {"young": 249.8, "bulk": 154.0, "shear": 101.6}, "elastic_constants_in_the_relaxed_structures_axes_GPa": [[280.0, 91.0, 91.0, -0.0, -0.0, 0.0], [91.0, 280.0, 91.0, -0.0, -0.0, 0.0], [91.0, 91.0, 280.0, -0.0, -0.0, 0.0], [-0.0, -0.0, -0.0, 106.6, 0.0, 0.0], [-0.0, -0.0, -0.0, 0.0, 106.6, 0.0], [0.0, 0.0, 0.0, 0.0, 0.0, 106.6]], "elasticity": "Voigt order xx, yy, zz, yz, xz, xy, with engineering shears, from stresses under strains of about 1% with the atoms relaxed. The moduli are Hill's means for random grains.", "run_times": ["r²SCAN relaxation of the cell, 2 runs (56 atoms): 138 to 168 s each on 16 vCPUs (AMD EPYC, Intel Xeon).", "r²SCAN relaxation in a strained cell, 3 runs (56 atoms): 293 to 614 s each on 16 vCPUs (Intel Xeon).", "r²SCAN bands in the DFT code (56 atoms): 20 s on 16 vCPUs (AMD EPYC)."]}